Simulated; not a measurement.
{"material": "amorphous As₂₅Ge₂₄Te₅₁", "nominal_atomic_percent": {"As": 25.0, "Ge": 24.0, "Te": 51.0}, "how_its_cells_were_made": "A learned potential (a NEP) cooled 6 melts of about 100 atoms (starting temperature 1200 K) at 0.7 K/ps, under 0.3 GPa, and another, PET-MAD, annealed them. VASP, in r²SCAN+rVV10 without spin, then relaxed each glass's atoms and volume at 0 K. The melts were cooled under a load, which was chosen to bring six trial glasses near their measured densities. So fast a quench leaves more disorder than a real glass has, and the composition may really crystallise or unmix.", "cell": "Number 4 of 6. One cell's values scatter about the glass's.", "atoms_in_the_cell": {"As": 26, "Ge": 25, "Te": 53}, "structure": {"method": "A learned potential's quench, last relaxed in r²SCAN+rVV10 by our DFT code.", "cubic_cell_side_angstrom": 14.87, "positions_angstrom": {"As": [[0.63, 1.41, 10.23], [5.67, 4.8, 2.45], [8.63, 3.74, 3.44], [10.24, 1.35, 13.04], [10.9, 11.27, 7.41], [14.29, 7.82, 4.67], [1.6, 10.95, 6.9], [2.72, 7.26, 2.56], [6.95, 14.69, 13.54], [5.02, 13.43, 7.51], [7.38, 2.56, 10.07], [4.09, 5.97, 0.92], [3.86, 3.56, 3.67], [4.61, 7.01, 5.53], [12.02, 14.79, 9.77], [1.26, 12.99, 2.27], [8.45, 1.02, 1.68], [12.82, 8.34, 6.65], [14.35, 12.31, 13.5], [14.36, 5.74, 10.45], [8.75, 1.03, 8.61], [6.65, 1.41, 4.91], [6.21, 1.27, 0.6], [5.05, 1.62, 9.92], [8.67, 5.8, 4.85], [9.23, 14.55, 14.59]], "Ge": [[7.57, 5.63, 11.41], [2.52, 13.15, 7.63], [0.42, 9.46, 10.83], [11.05, 2.06, 9.08], [9.56, 10.96, 1.06], [6.71, 8.53, 13.19], [5.65, 6.64, 7.84], [8.27, 13.65, 2.64], [1.72, 11.27, 13.95], [12.09, 6.05, 9.53], [1.76, 2.18, 12.32], [7.92, 1.87, 12.43], [8.43, 2.16, 6.43], [5.08, 9.4, 5.91], [2.09, 5.29, 3.85], [14.21, 3.66, 0.1], [6.44, 6.5, 4.02], [13.3, 7.11, 1.15], [7.96, 5.78, 0.52], [14.86, 3.57, 9.19], [0.46, 4.22, 2.31], [7.38, 9.89, 9.5], [7.02, 8.54, 2.77], [2.62, 14.34, 0.66], [12.95, 10.32, 13.97]], "Te": [[12.94, 5.88, 3.43], [11.67, 6.01, 6.98], [1.66, 0.13, 6.03], [2.01, 10.64, 1.58], [7.02, 10.81, 11.94], [14.48, 11.7, 9.74], [10.55, 12.44, 3.06], [13.51, 0.74, 11.75], [12.37, 5.52, 14.1], [4.62, 14.79, 2.25], [8.41, 11.85, 8.13], [4.89, 1.16, 6.83], [13.07, 2.64, 7.42], [11.07, 8.31, 10.43], [0.8, 5.97, 6.01], [12.89, 9.65, 1.63], [10.03, 14.19, 11.35], [14.43, 11.57, 5.35], [13.62, 8.25, 12.45], [12.4, 2.13, 1.66], [8.99, 7.22, 13.31], [0.71, 1.03, 14.46], [4.32, 1.98, 12.46], [13.77, 13.06, 1.07], [10.17, 4.53, 1.4], [2.09, 13.03, 10.21], [2.24, 3.47, 7.73], [10.48, 2.43, 4.8], [9.48, 8.46, 1.98], [2.94, 3.51, 1.11], [10.79, 9.48, 5.46], [10.75, 13.56, 6.21], [3.3, 10.98, 4.89], [7.12, 11.99, 0.97], [7.24, 10.25, 4.75], [0.81, 7.58, 9.05], [1.41, 4.6, 13.18], [3.56, 13.04, 13.53], [7.74, 4.66, 7.03], [5.26, 13.84, 10.12], [10.84, 4.07, 10.78], [4.89, 9.59, 8.55], [2.6, 9.52, 12.25], [7.02, 13.69, 4.87], [6.87, 3.99, 13.64], [5.42, 8.86, 0.66], [14.63, 1.83, 3.26], [4.05, 4.99, 9.23], [5.2, 6.97, 11.8], [0.99, 7.18, 0.49], [10.51, 10.98, 13.45], [8.6, 7.65, 9.02], [13.87, 14.15, 6.29]]}}, "density": {"method": "The volume that VASP's r²SCAN+rVV10 gave after the learned potential's quench.", "known_error": "It was about 4% under the measured density in 32 chalcogenide glasses and films.", "g_per_cm3": 5.32}, "thermal_conductivity": {"method": "Calculated by the harmonic theory of Allen and Feldman, in r²SCAN+rVV10 without spin, by our plane-wave PAW DFT code. That relaxed the cell's atoms again at its volume, to 0.003 eV/Å, and found its force constants by perturbation theory, at 300 eV and Γ. They were interpolated to 4×4×4 wavevectors. The long-ranged forces of the Born charges are left out in this cell, where the filled and empty levels at that k-point, which may be a defect's, lie within 0.5 eV, and the levels there are smeared by 0.05 eV. A mode's diffusivity sums its couplings to the others by the heat flux, and we gave that sum's delta function a Gaussian's standard deviation of 0.31 meV, which is four spacings of the lower half of the modes. The modes have Bose–Einstein statistics, and the structure is frozen at every temperature. Anharmonicity, the long free paths of sound waves, any electrons' heat and a film's interfaces are left out.", "known_error": "It usually reads low, and it failed its check on changes. For about 35 chalcogenide glasses and films at room temperature, it gave a median of about 0.75 of the measured value, and 0.6 to 1.15 for eight in ten. Most bulk selenides read about 0.7, as did Ge₂Sb₂Te₅, the best-measured film, while one laboratory's films and two Te-rich glasses mostly read high. It followed the changes among bulk Ge–Ga–Se glasses, but among like tellurides it did worse than assuming none. Other temperatures are unchecked, and many such glasses soften or crystallise below 600 K.", "at_300_k_w_per_m_k": 0.14, "along_x_y_and_z_at_300_k_w_per_m_k": [0.14, 0.133, 0.147], "by_temperature_w_per_m_k": {"100 K": 0.13, "150 K": 0.136, "200 K": 0.138, "250 K": 0.139, "300 K": 0.14, "400 K": 0.141, "500 K": 0.141, "600 K": 0.141}}, "run_times": ["r²SCAN+rVV10 relaxation, perturbation theory and Allen–Feldman sums in our DFT code (104 atoms): 3,625 s on 16 vCPUs (AMD EPYC)."]}